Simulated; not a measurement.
{"material": "amorphous Sb₅₃Te₄₇", "family": "infrared chalcogenide glasses", "design": {"base": "Sb", "second": "Te", "second_percent": 47, "third": null, "third_percent": 0, "fourth": null, "fourth_percent": 0}, "nominal_atomic_percent": {"Sb": 53.0, "Te": 47.0}, "method": "One cell of this glass, which learned potentials quenched from the melt and DFT then relaxed. One cell's values scatter about the glass's. The melts were cooled under a load, which was chosen to bring six trial glasses near their measured densities. So fast a quench leaves more disorder than a real glass has, and the composition may really crystallise or unmix. VASP then calculated the cells in r²SCAN+rVV10 at one k-point, without spin. A cell counts as relaxed if no force is over 0.15 eV/Å. A learned potential proposes how the ions follow a strain or a field, and directions in which it slides are pinned. That can leave one cell's modulus a fifth too high. The moduli are Voigt's averages, an upper bound. Neighbours are counted within 0.4 Å of the sum of their covalent radii but not across four-membered rings, and their means are over the atoms. The mean bond length averages each kind of bond's median. The formation energy is from the elements' crystals and molecules, whose runs had their own cutoff and k-meshes, with no correction. The electrons' responses are plain r²SCAN's. The spectrum is of independent electrons on a finer mesh, with the empty bands raised by HSE06's shift. Tauc's line is fitted where α is 100,000 to 400,000 per cm. The index is at 1550 nm, from that spectrum alone. The index leaves out the defects' absorption, below the Tauc gap or under 0.25 eV in r²SCAN. A nearly gapless cell's index can be a fifth from the others'.", "check_against_measurements": {"summary": "Against measurements on chalcogenide films and glasses, this method's mean error, and its root-mean-square error in a change, were: density 3% low and 4% (32 cases, and 1 with no value); Young's modulus 14% low and 20% (32 cases); index 7% high and 11% (18 cases); dielectric constant κ 4% high and 24% (8 cases, and 2 with no value); Tauc gap 22% low and 29% (27 cases). Over amorphous materials of all sorts, they were 1% high and 2% for 50 bond lengths, and 1% high and 13% for 53 coordination numbers. Between like materials the Tauc gap did no better than predicting no change. There were too few cases to judge dielectric constant κ. No formation energy or thermal conductivity was compared.", "properties": {"density": {"bar": "met", "least_change_taken_as_resolved": "10%"}, "Young's modulus": {"bar": "missed, with an error in a change of 20%, against a bar of 13% and 44% for predicting no change", "least_change_taken_as_resolved": "22%"}, "refractive index": {"bar": "missed, with an error in a change of 11%, against a bar of 3.5% and 22% for predicting no change", "least_change_taken_as_resolved": "13%"}, "mean bond length": {"bar": "missed, with an error in a change of 2.7% among films, against a bar of 2% and 22% for predicting no change", "least_change_taken_as_resolved": "4%"}, "mean coordination number": {"bar": "missed, with an error in a change of 13% (15% among films), against a bar of 10% and 69% for predicting no change", "least_change_taken_as_resolved": "17%"}}, "failed": {"Tauc gap, between like materials": "an error in a change of 29%, against a bar of 9% and 24% for predicting no change"}}, "atoms_in_the_cell": {"Sb": 52, "Te": 46}, "density_g_per_cm3": 5.926, "youngs_modulus_gpa": 20.002, "mean_coordination": 2.796, "mean_bond_length_angstrom": 2.909, "formation_energy_ev_per_atom": 0.036, "refractive_index": 5.502, "tauc_gap_ev": 0.334, "bulk_modulus_gpa": 16.731, "shear_modulus_gpa": 7.688, "hse06_gap_between_levels_at_gamma_ev": 0.566, "failures": ["It gave no response to a field. Its gap in r²SCAN is under 0.25 eV, which is too narrow for a finite field."], "structure_from_the_learned_potential": {"cubic_cell_side_angstrom": 14.793, "positions_angstrom": {"Sb": [[5.702, 10.691, 13.226], [2.504, 13.861, 10.829], [8.876, 14.255, 14.44], [13.717, 0.076, 10.564], [10.481, 5.466, 1.302], [13.854, 12.009, 3.855], [5.878, 7.764, 6.5], [0.991, 2.73, 13.126], [3.046, 3.64, 5.398], [5.017, 1.674, 11.482], [4.793, 7.992, 13.727], [10.536, 9.641, 9.318], [12.156, 11.987, 9.727], [12.168, 10.954, 1.41], [8.256, 9.517, 11.083], [3.313, 10.544, 2.209], [6.277, 5.614, 10.912], [7.421, 6.918, 13.496], [12.388, 4.301, 11.268], [11.227, 13.803, 1.581], [13.268, 6.449, 1.666], [6.166, 13.792, 8.832], [7.578, 4.589, 6.629], [8.972, 2.319, 13.735], [11.024, 13.921, 5.765], [12.422, 7.563, 4.185], [11.741, 3.361, 4.771], [6.569, 9.947, 8.646], [10.107, 10.03, 14.183], [11.625, 1.63, 12.146], [8.908, 6.726, 10.079], [14.021, 4.021, 3.025], [6.907, 13.611, 5.973], [12.954, 4.316, 7.277], [6.763, 13.798, 1.572], [4.48, 11.187, 4.982], [8.709, 12.674, 12.01], [9.903, 1.3, 8.885], [3.493, 3.033, 2.587], [12.342, 7.763, 10.566], [14.117, 10.473, 13.312], [3.155, 11.591, 14.246], [0.943, 8.767, 2.048], [2.829, 6.833, 3.133], [8.445, 11.181, 6.824], [10.594, 9.723, 3.545], [6.39, 2.732, 0.337], [1.943, 6.658, 11.326], [2.771, 14.688, 6.83], [4.256, 11.692, 8.341], [2.818, 13.894, 2.726], [0.348, 8.127, 7.758]], "Te": [[1.349, 5.679, 8.71], [11.658, 12.386, 12.575], [8.784, 7.172, 7.185], [4.754, 1.045, 4.811], [7.583, 2.755, 11.093], [7.044, 5.353, 0.999], [3.23, 8.869, 6.01], [0.609, 12.591, 1.366], [12.991, 0.061, 3.914], [4.809, 1.505, 8.637], [1.616, 12.569, 5.231], [14.556, 9.583, 10.436], [1.28, 1.374, 2.164], [12.486, 0.922, 7.789], [12.466, 7.205, 7.431], [3.419, 4.342, 12.113], [9.23, 8.151, 1.496], [7.06, 9.796, 4.662], [5.962, 13.758, 11.922], [0.553, 13.873, 12.834], [0.618, 5.418, 5.051], [8.431, 1.226, 6.382], [5.077, 8.334, 1.966], [2.368, 5.114, 0.983], [4.502, 7.967, 10.634], [5.24, 5.125, 8.149], [0.972, 1.948, 6.288], [9.523, 13.078, 9.168], [1.701, 8.85, 13.882], [7.724, 2.078, 2.735], [9.276, 12.981, 3.471], [10.401, 4.172, 8.663], [0.793, 13.305, 8.666], [0.651, 2.318, 10.344], [13.075, 1.529, 14.498], [5.988, 5.581, 4.473], [3.174, 11.1, 10.96], [12.322, 8.258, 13.525], [7.201, 11.027, 0.845], [10.028, 5.536, 4.18], [14.752, 9.262, 4.719], [14.351, 5.177, 13.241], [10.194, 5.4, 12.747], [4.317, 14.338, 0.074], [12.27, 11.424, 6.368], [10.423, 2.248, 1.633]]}}, "structure_relaxed_by_dft": {"cubic_cell_side_angstrom": 15.064, "positions_angstrom": {"Sb": [[5.967, 10.846, 13.604], [2.62, 14.109, 11.027], [9.168, 14.619, 14.633], [13.956, 14.9, 10.686], [10.603, 5.62, 1.564], [14.254, 12.256, 3.92], [5.719, 8.029, 6.397], [0.858, 2.346, 13.558], [3.459, 3.966, 5.52], [5.526, 1.702, 11.873], [4.843, 8.207, 14.032], [10.668, 9.666, 9.335], [12.229, 12.004, 9.926], [12.439, 11.148, 1.471], [8.352, 9.637, 11.066], [3.212, 10.774, 2.104], [6.209, 5.663, 11.259], [7.417, 6.974, 13.594], [12.661, 4.312, 11.832], [11.481, 13.982, 1.519], [13.441, 6.511, 1.783], [6.455, 14.146, 9.11], [7.191, 4.661, 6.802], [9.379, 2.609, 13.969], [11.395, 14.433, 5.654], [12.567, 7.758, 4.28], [11.961, 3.434, 4.925], [6.698, 10.074, 8.661], [10.465, 10.242, 14.526], [11.837, 1.609, 12.727], [8.742, 6.875, 10.283], [14.286, 4.291, 3.377], [7.036, 13.965, 6.239], [13.111, 4.066, 7.534], [7.068, 14.036, 1.55], [4.205, 11.594, 4.915], [8.947, 12.793, 12.435], [10.22, 1.307, 9.088], [3.946, 3.443, 2.25], [12.441, 7.696, 10.526], [14.477, 10.345, 13.133], [3.4, 11.852, 14.437], [0.865, 8.903, 1.949], [2.885, 7.01, 2.915], [8.518, 11.491, 6.881], [10.797, 9.941, 3.562], [6.22, 2.742, 0.33], [1.909, 6.44, 11.72], [3.044, 0.188, 6.912], [4.57, 12.022, 8.581], [2.913, 14.435, 2.649], [0.385, 7.644, 7.664]], "Te": [[1.164, 5.427, 9.176], [11.901, 12.47, 12.784], [8.537, 7.166, 7.47], [4.926, 1.416, 5.025], [7.961, 2.867, 11.203], [7.106, 5.365, 0.852], [3.123, 9.156, 5.748], [0.849, 12.89, 1.459], [13.377, 0.092, 3.751], [4.912, 1.467, 9.016], [1.62, 13.044, 5.395], [14.671, 9.502, 10.32], [1.626, 1.827, 2.131], [12.83, 0.92, 7.9], [12.666, 7.096, 7.606], [3.438, 4.091, 12.256], [9.395, 8.364, 1.596], [6.986, 10.073, 4.763], [6.234, 14.032, 12.228], [0.603, 14.073, 12.979], [0.738, 5.734, 5.342], [8.679, 1.222, 6.675], [5.131, 8.563, 1.997], [2.763, 5.387, 0.597], [4.416, 7.949, 10.952], [4.62, 5.158, 7.97], [1.357, 2.394, 6.676], [9.654, 13.228, 9.435], [1.664, 8.84, 14.017], [7.785, 2.089, 2.652], [9.484, 13.424, 3.465], [10.574, 4.15, 8.761], [0.81, 13.777, 8.863], [0.152, 2.376, 10.774], [13.44, 1.489, 15.004], [6.211, 5.838, 4.423], [3.265, 11.342, 11.04], [12.491, 8.385, 13.666], [7.326, 11.211, 1.003], [10.201, 5.577, 4.486], [14.936, 9.445, 4.684], [14.692, 5.003, 13.704], [10.489, 5.361, 13.42], [4.423, 14.485, 0.066], [12.546, 11.947, 6.381], [10.417, 2.376, 1.704]]}}, "run_times": ["melt and quench on a learned NEP in LAMMPS, and an anneal on PET-MAD-S 1.6, 6 runs (98 to 102 atoms): 851 to 1,510 s each on 4 vCPUs (AMD EPYC, Intel Xeon).", "r²SCAN+rVV10 relaxation in VASP, 5 runs (98 to 102 atoms): 993 to 1,884 s each on 16 vCPUs (AMD EPYC, Intel Xeon).", "r²SCAN response to a field in VASP, with no result, 3 runs: 64 to 14,322 s each on 16 vCPUs (AMD EPYC).", "r²SCAN+rVV10 elastic constants in VASP, 5 runs (98 to 102 atoms): 784 to 2,168 s each on 16 vCPUs (AMD EPYC).", "HSE06 levels in VASP, 4 runs (98 to 102 atoms): 139 to 231 s each on 16 vCPUs (AMD EPYC).", "r²SCAN optical spectrum in VASP, 4 runs (98 to 102 atoms): 419 to 632 s each on 16 vCPUs (AMD EPYC, Intel Xeon).", "r²SCAN response to a field in VASP (102 atoms): 4,395 s on 16 vCPUs (AMD EPYC).", "r²SCAN+rVV10 force constants in VASP (102 atoms): 818 s on 16 vCPUs (AMD EPYC)."]}